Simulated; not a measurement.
{"formula": "Cs2Au3H6", "space_group": "C2/m", "property": "plasma frequency and Fermi velocity", "method": {"name": "r²SCAN", "program": "The DFT code and BoltzTraP2 26.3.1", "known_error": "In our tests on 28 metals, its plasma frequencies missed the measured ones by 13% in the median and were mostly too high, most of all in the magnets Fe and FeSn, at 1.7 and 2.6 times the measured."}, "notes": ["BoltzTraP2 interpolated the bands from 642 irreducible k-points. The sums over the Fermi surface are at 300 K, without spin–orbit coupling. The plasma frequency is Drude's, unscreened. All electrons are taken to have one mean free path λ, which isn't calculated. Correlations that make electrons heavier are left out."], "caution": "Some of these results are doubtful; see the notes after them.", "values": {"plasma_frequency_eV": 2.33, "rms_fermi_velocity_1e5_m_per_s": 9.96, "resistivity_times_mean_free_path_1e-16_ohm_m2": 90.3, "lowest_plasma_frequency_eV": 0.25, "highest_plasma_frequency_eV": 4.0, "resistivity_times_mean_free_path_along_best_axis_1e-16_ohm_m2": 30.5, "resistivity_times_mean_free_path_along_worst_axis_1e-16_ohm_m2": null}, "structure": {"cell": {"a": 12.226, "b": 4.929, "c": 7.97, "beta": 105.43}, "sites": [["Cs", "4i", 0.3166, 0, 0.2682], ["Au", "2a", 0, 0, 0], ["Au", "4i", 0.4222, 0, 0.8437], ["H", "4i", 0.0107, 0, 0.46], ["H", "4i", 0.1083, 0, 0.9153], ["H", "4i", 0.3278, 0, 0.6522]], "relaxed_in": "r²SCAN", "starting_structure": "a calculated one from the Alexandria database"}, "ground_state": {"method": "r²SCAN", "program": "dft", "energy_above_hull_meV_per_atom": 48, "magnetic_order": "none"}, "notes_on_the_results": {"notes": ["The plasma frequency is 4.00 eV along b, 0.39 at 8° from the normal to the ab plane and 0.25 at 8° from a, with a root mean square of 2.33. On their own k-mesh, these sums have 0.044 states per eV and atom at the Fermi level.", "The resistivity times λ is 30.5 × 10⁻¹⁶ Ω m² along b, 3400 at 8° from the normal to the ab plane and 7700 at 8° from a, with a harmonic mean of 90.3. A product of over 999 isn't given as a value, since it is only rough, and the k-mesh's noise can make it far too low.", "Its free electrons move almost only along one direction. Such a metal often opens a gap by a Peierls distortion, which needs a larger cell or less symmetry than the relaxation allows.", "The remaining notes are on the crystal's structure and ground state.", "The crystal's relaxation began in space group C2/c with 22 atoms in the primitive cell, and ended within 0.03 Å of the higher symmetry of space group C2/m."]}, "run_times": {"this_property": ["r²SCAN single point with band energies, 5 runs (11 atoms, 192 k-points): from 7 s (bands at 262 k-points) to 24 s (bands at 642 k-points) on 16 vCPUs, summing to 92 s.", "BoltzTraP2, band interpolation and Boltzmann transport, 3 runs (11 atoms, 1 band): from 2 s (88 irreducible k-points) to 3 s (642 irreducible k-points) on 4 vCPUs (Intel Xeon), summing to 7 s.", "Together these used 25 vCPU-minutes."]}}